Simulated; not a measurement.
{"formula": "UPu2S5", "space_group": "Pnma", "property": "band gap", "method": {"name": "HSE06, without phonons or spin–orbit coupling", "program": "dft", "known_error": "We have no test on such magnets, and in our tests on four magnetic dioxides of actinides HSE06 missed the measured gap by 0.3 eV on average."}, "notes": ["HSE06 with spin–orbit coupling isn't set up here for magnets.", "Spin–orbit coupling, which is left out, splits a partly filled f shell, and may change this gap markedly.", "The remaining notes are on the crystal's structure and ground state.", "A partly filled 5f shell has several states in r²SCAN, and a calculation can end in one that is up to 0.1 eV per atom above the lowest, with another gap and another ranking of the magnetic orders.", "The ground state's moments on uranium and plutonium are the spins alone, without the orbital moments that spin–orbit coupling brings. The real moments on uranium and plutonium, and their order, may be quite different, or they may vanish.", "r²SCAN puts the filled 5f levels of uranium and plutonium too high and the empty ones too low, which can close a gap, and then makes its magnetic order unreliable.", "r²SCAN can give a metal moments that are too large, or that the real one lacks, and can choose the wrong order."], "values": {"band_gap_eV": 1.29, "gap_type": "direct", "valence_top_at": "Γ", "conduction_bottom_at": "Γ", "least_direct_gap_eV": 1.29, "band_gap_with_spin_orbit_eV": null}, "structure": {"cell": {"a": 11.801, "b": 8.042, "c": 7.437}, "sites": [["U", "4c", 0.0095, 0.25, 0.0711], ["Pu", "8d", 0.1753, 0.002, 0.528], ["S", "4c", 0.0015, 0.25, 0.4574], ["S", "4c", 0.1881, 0.25, 0.8345], ["S", "4c", 0.2856, 0.25, 0.3049], ["S", "8d", 0.0965, 0.5425, 0.1648]], "relaxed_in": "r²SCAN", "starting_structure": "a calculated one from the Materials Project"}, "ground_state": {"method": "r²SCAN", "program": "dft", "energy_above_hull_meV_per_atom": 0, "band_gap_eV": 0.0, "band_gap_with_spin_orbit_eV": 0.0, "magnetic_order": "ferromagnetic"}, "notes_on_the_results": {"notes": ["Both edges belong to the majority spin.", "The structure was relaxed as a metal's, since r²SCAN leaves it no gap.", "The remaining notes are on the crystal's structure and ground state.", "Spin–orbit coupling takes the ground state's density of states at the Fermi level from 0.34 to 0.50 per eV per atom."]}, "run_times": {"this_property": ["HSE06 single point with band energies (32 atoms, 24 k-points, bands at 8 k-points, spin-polarised): 6.9 h on 32 vCPUs (AMD EPYC).", "PBEsol+U single point, 2 runs (32 atoms, 4 k-points, spin-polarised): 3.1 to 13 min each on 4 vCPUs (AMD EPYC).", "PBEsol+U search for the lowest filling of the orbitals (32 atoms, 4 k-points, spin-polarised, light settings): 5.4 min on 16 vCPUs (AMD EPYC).", "HSE06 single point with band energies, unfinished (32 atoms, 24 k-points, bands at 8 k-points, spin-polarised): 10 h on 32 vCPUs (AMD EPYC).", "Together these used 542 vCPU-hours."]}}